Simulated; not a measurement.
{"property": "segregation of a dopant, solute or vacancy to a planar fault", "host": "Ru", "host_structure": "fcc", "fault": "intrinsic stacking fault on (1 1 1)", "guest": "Nb on a site of Ru", "series": ["Guests on sites of Ru at the intrinsic stacking fault on (1 1 1) in fcc Ru"], "definition": "A segregation energy is that of the cell with the guest at a site, less that with it at the reference, 12.0 Å from the fault's middle. A negative one means that the fault binds the guest.", "method": "r²SCAN in VASP 6.6.1, with plane waves and PAW, in a fixed periodic cell of 132 sites, in which the faults lie 24 Å apart and the guest 9.3 Å from its images. The learned potential PET-MAD, which knows no charge, relaxed 15 starts, with the guest or its neighbours pushed off each site. r²SCAN relaxed every atom, from each ideal site, with no shake to break a start's symmetry. It took the PAW files Ru and Nb_sv, and our own optimiser moved the atoms. Any Bader charges are critic2's, on VASP's grid, and any moments are within the PAW spheres. The plane waves had a cutoff of 370 eV, with Gaussian smearing of 0.2 eV, and energies are taken to zero width. It was relaxed on 4×4×1 k-points, and its energy is on 7×7×2. Each final structure was run with and without spin, on the coarser mesh, and the lower state kept. PBEsol and RPBE repeated the main sites as single points on r²SCAN's structures, at 370 and 370 eV. The structures were scaled by 0.993 for PBEsol and 1.009 for RPBE, which brings the pure host to that functional's own volume. There is no spin–orbit coupling, and no vibration or temperature. Neighbours are listed out to 3.27 Å, or to 1.22 times the nearest one's distance if that is more. The clean fault's and the perfect crystal's values are from smaller cells, with their own meshes and cutoffs.", "known_errors": "No segregation energy has been checked directly. The changes that they imply in an intrinsic fault's energy missed their check against four measured alloys of Cu and Ag, with 5 to 10% of solute: all fell, as measured, but the median error was 75% (8 mJ/m²), and the three of Cu fell too far. Wider or longer cells, or denser k-meshes, moved the energies of ten substitutional solutes in nonmagnetic elemental metals by 0.005 eV (5%) on average, and at most by 0.02. Larger cells weren't tried in compounds. A search with three times the starts and no symmetry changed one of 13 cases drawn at random, none of them an interstitial, by over 0.01 eV. That was Ni in TiN, by 0.06, which can leave its site in several directions. A metal's expansion is an estimate, corrected by the finer mesh's stress and a guessed stiffness, and can differ by 0.05 Å from its relaxed structure's. Any checks and tests that are quoted were made in another program, our DFT code, on like cells. On six nonmagnetic solutes in metals, the two programs' segregation energies differed on average by 0.005 eV (6%) in r²SCAN, and 0.006 (9%) in PBEsol and RPBE.", "segregation_energy_on_the_site_nearest_the_fault's_middle_eV": {"r2SCAN": 0.18, "PBEsol": 0.171, "RPBE": 0.159}, "agreement": "The methods agree on the sign. They span 0.021, or 12% of their mean size.", "lowest_site_near_the_fault": {"height_ang": -5.43, "segregation_energy_eV": {"r2SCAN": -0.046, "PBEsol": -0.046, "RPBE": -0.043}}, "sites": [{"height_ang": -1.05, "segregation_energy_eV": {"r2SCAN": 0.18, "PBEsol": 0.171, "RPBE": 0.159}, "r2SCAN": {"without_the_guest": {"stacking": "hexagonal", "neighbours_ang": "3 Ru at 2.614, 3 Ru at 2.658, 6 Ru at 2.677"}, "neighbours_ang": "3 Ru at 2.654, 6 Ru at 2.700, 3 Ru at 2.710", "move_off_the_site_ang": 0.01, "bader_charge_e": 1.3, "segregation_on_the_coarser_mesh_eV": 0.133}}, {"height_ang": -3.22, "segregation_energy_eV": {"r2SCAN": 0.04, "PBEsol": 0.029, "RPBE": 0.032}, "r2SCAN": {"without_the_guest": {"stacking": "cubic", "neighbours_ang": "3 Ru at 2.658, 6 Ru at 2.677, 3 Ru at 2.696"}, "neighbours_ang": "12 Ru at 2.716", "move_off_the_site_ang": 0.04, "bader_charge_e": 1.3, "segregation_on_the_coarser_mesh_eV": 0.034}}, {"height_ang": -5.43, "segregation_energy_eV": {"r2SCAN": -0.046, "PBEsol": -0.046, "RPBE": -0.043}, "r2SCAN": {"without_the_guest": {"stacking": "cubic", "neighbours_ang": "3 Ru at 2.666, 6 Ru at 2.677, 3 Ru at 2.696"}, "neighbours_ang": "9 Ru at 2.714, 3 Ru at 2.746", "move_off_the_site_ang": 0.0, "bader_charge_e": 1.3, "segregation_on_the_coarser_mesh_eV": -0.05}}, {"height_ang": -9.79, "segregation_energy_eV": {"r2SCAN": 0.005}, "r2SCAN": {"without_the_guest": {"stacking": "cubic", "neighbours_ang": "9 Ru at 2.676, 3 Ru at 2.682"}, "neighbours_ang": "6 Ru at 2.715, 3 Ru at 2.726, 3 Ru at 2.731", "move_off_the_site_ang": 0.0, "bader_charge_e": 1.3, "segregation_on_the_coarser_mesh_eV": 0.005}}, {"height_ang": -11.97, "role": "the reference", "stands_at_eV": 0.0, "r2SCAN": {"without_the_guest": {"stacking": "cubic", "neighbours_ang": "12 Ru at 2.676"}, "neighbours_ang": "6 Ru at 2.714, 6 Ru at 2.727", "move_off_the_site_ang": 0.0, "bader_charge_e": 1.3}}], "change_in_the_fault's_energy_for_each_percent_of_those_sites_mJ_per_m2": {"about": "It's an estimate for dilute guests spread at random, with no segregation. One part sums the energies on the 6 atomic planes of Ru nearest the fault, and is uncertain by about 0.8, from the reference alone. The other is from the fault's own stress, as each per cent changes the lattice by +0.108%, taken as alike along all axes.", "r2SCAN": 1.3, "its_parts": {"from_the_sites": 9.0, "from_the_lattice": -7.6}}, "relaxation_volume_at_the_reference_from_the_cell's_pressure_r2SCAN_ang3": 4.4, "clean_fault_r2SCAN": {"energy_mJ_per_m2": -605, "expansion_along_the_normal_ang": -0.1, "volume_for_each_site_ang3": 13.51}, "perfect_crystal_r2SCAN": {"space_group": "Fm-3m (225)", "unstrained_cell_to_which_the_indices_refer": {"a_ang": 3.786, "b_ang": 3.786, "c_ang": 3.786, "alpha": 90.0, "beta": 90.0, "gamma": 90.0}, "bulk_modulus_at_fixed_shape_and_sites_GPa": 333}, "structures_r2SCAN": {"about": "The atoms are those nearest the guest, in Å from it, with z along the fault's normal.", "cell_ang": [[8.031, -4.637, 0.0], [0.0, 9.273, 0.0], [0.0, 0.0, 23.945]], "at_a_height_of_-1.05_ang": ["Nb 0.000 0.000 0.000", "Ru 1.355 0.782 2.144", "Ru 0.000 -1.565 2.144", "Ru -1.355 0.782 2.144", "Ru 1.345 2.341 0.010", "Ru 2.700 -0.006 0.010", "Ru -1.355 -2.335 0.010", "Ru 1.355 -2.335 0.010", "Ru -2.700 -0.006 0.010", "Ru -1.345 2.341 0.010", "Ru 1.371 0.792 -2.199", "Ru 0.000 -1.583 -2.199", "Ru -1.371 0.792 -2.199", "Ru -2.671 -1.542 2.121", "Ru 2.671 -1.542 2.121", "Ru 0.000 3.084 2.121", "Ru -2.668 -1.540 -2.151", "Ru 2.668 -1.540 -2.151", "Ru 0.000 3.081 -2.151", "Ru 0.000 0.000 4.256", "Ru 1.337 -3.866 2.125", "Ru -2.680 3.091 2.125", "Ru 2.683 3.085 -2.154", "Ru 4.013 0.781 -2.154", "Ru -1.330 -3.866 -2.154", "Ru 1.330 -3.866 -2.154", "Ru -4.013 0.781 -2.154", "Ru -2.683 3.085 -2.154", "Ru -1.334 -0.770 -4.366", "Ru 0.000 1.540 -4.366"], "at_the_reference": ["Nb 0.000 0.000 0.000", "Ru 1.357 2.350 0.000", "Ru 2.714 0.000 0.000", "Ru -1.357 -2.350 0.000", "Ru 1.357 -2.350 0.000", "Ru -2.714 0.000 0.000", "Ru -1.357 2.350 0.000", "Ru 1.362 0.786 -2.228", "Ru -1.362 -0.786 2.228", "Ru 1.362 -0.786 2.228", "Ru 0.000 -1.573 -2.228", "Ru 0.000 1.573 2.228", "Ru -1.362 0.786 -2.228", "Ru 2.663 1.537 2.178", "Ru -2.663 -1.537 -2.178", "Ru 0.000 -3.075 2.178", "Ru 2.663 -1.537 -2.178", "Ru -2.663 1.537 2.178", "Ru 0.000 3.075 -2.178", "Ru -4.011 -0.779 2.190", "Ru 2.680 3.085 -2.190", "Ru -2.680 -3.085 2.190", "Ru 4.011 0.779 -2.190", "Ru -1.331 -3.863 -2.190", "Ru 2.680 -3.085 2.190", "Ru 1.331 -3.863 -2.190", "Ru 4.011 -0.779 2.190", "Ru -4.011 0.779 -2.190", "Ru -1.331 3.863 2.190", "Ru -2.680 3.085 -2.190"]}, "run_times": ["r²SCAN relaxation of the perfect crystal, in VASP (1 atoms): 294 s on 16 vCPUs (AMD EPYC).", "r²SCAN relaxation of a fault, with single points of it and of the perfect crystal, in VASP (11 atoms): 1,839 s on 32 vCPUs (AMD EPYC).", "a search of a guest's sites and forms on the learned potential PET-MAD (132 atoms): 53 s on 16 vCPUs (AMD EPYC).", "r²SCAN runs of the wide cell without a guest, in VASP, 2 runs (132 atoms): 3,330 to 8,462 s each on 32 vCPUs (AMD EPYC).", "r²SCAN relaxation and single point of a guest at one site, in VASP, 5 runs (132 atoms): 6,186 to 9,048 s each on 32 vCPUs (AMD EPYC, Intel Xeon).", "PBEsol search for the perfect crystal's volume, in VASP (1 atoms): 49 s on 16 vCPUs (AMD EPYC).", "PBEsol single points on r²SCAN's structures, in VASP, 4 runs (132 atoms): 3,418 to 4,205 s each on 32 vCPUs (AMD EPYC).", "RPBE search for the perfect crystal's volume, in VASP (1 atoms): 65 s on 16 vCPUs (AMD EPYC).", "RPBE single points on r²SCAN's structures, in VASP, 4 runs (132 atoms): 3,362 to 5,142 s each on 32 vCPUs (AMD EPYC)."]}